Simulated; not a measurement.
{"property": "XPS core-level shifts at a defect", "host": "wurtzite AlN", "formula": "AlN", "space_group": "P6_3mc", "defect": "Hf on a site of Al next to an interstitial N", "symbol": "Hf_Al–N_i(0)", "charge": 0, "series": ["Core-level shifts of Hf in wurtzite AlN", "Core-level shifts of the host's atoms around a guest on a site of Al next to an interstitial N in wurtzite AlN"], "method": "Every value is calculated by DFT, and not measured, in the plane-wave PAW program VASP 6.6.1. The cell has 160 sites, on a lattice from r²SCAN in our DFT code, with one mean-value k-point, a cutoff of 410 eV and the PAW files Al_GW, Hf_sv_GW and N. The start is the lowest state of this charge in an earlier search of many sites, shapes and spins, in r²SCAN and HSE06. Its relaxation is in the meta-GGA r²SCAN, as a closed shell. That state's bonds, charges and core levels are used to choose at most three atoms, within 5.5 Å of the defect. On that structure, r²SCAN, the screened hybrid HSE06 and the GGA PBEsol give each one's binding energy as the difference of two total energies (ΔSCF), without and with a whole core hole. Its electron leaves the cell, the valence electrons relax, and the atoms and the other core electrons are held. The hole has no spin, and there is no spin–orbit coupling. Such an energy holds a constant of the PAW file, so only its shift is given, from a reference in the same supercell. Our own code aligns each cell with the perfect one by its far atoms' core levels, and takes out the potential of a charged defect's images, as Kumagai and Oba's point charges (Phys. Rev. B 89, 195205) in the crystal's calculated static permittivity. Bader charges are from critic2, with the smooth valence density summed in the whole density's basins, so they can differ from all-electron ones. The warm-ups start from neutral atoms' density, which in a charged cell draws a harmless warning from VASP's mixer (BRMIX).", "definitions": "A positive shift is to a higher binding energy. It's that between two peaks of one sample, with one Fermi level, in the limit of few defects. A defect that moves the Fermi level also moves all the peaks together, which isn't counted. A charged defect's own potential is counted, with no screening by free carriers or by a nearby defect of the other sign. The initial-state part is from the Kohn–Sham core level in the ground state, and the screening part is the rest, which is negative where the electrons screen the hole better than at the reference. The final state is the one that an SCF with a closed shell reached, and there are no satellites, widths or intensities. Few atoms lie beside a dilute defect, so a shift doesn't show that its peak could be seen. A small v is a vacancy.", "lab_check": "This method missed its lab check, whose mark was a mean miss of 25%. On 36 shifts of a host's atom with one or two known bonds changed, r²SCAN's mean miss was 0.63 eV, or 56% of the measured shifts' mean size (59% in HSE06 and 52% in PBEsol). Of the 34 that were measured at 0.3 eV or more, it gave 33 the right sign and 1 almost no shift, but it gave the smaller shift of Si–H in silicon the wrong sign. All are lines of O, C, Si, Ge or As, so no metal's line was checked, and none was measured at a lone defect in a bulk crystal. They are of the same bond at a surface, at an interface or in a film, where its strain, screening and charge differ. Our shift was too large in 13 of the 14 where our defect was charged (mostly O–H), and too small in 15 of the 22 where it was neutral. On 6 shifts between two forms of a guest, mostly in heavily doped or implanted samples, r²SCAN's mean miss was 2.55 eV (89%), with every sign right. Most of that miss is from two shifts in SiO₂ between forms of opposite charge, which it made about 2.5 times too large.", "known_error": "In our tests in r²SCAN, a cell about twice as large moved 35 shifts at 16 charged defects by a mean 0.02 eV (1.5% of their mean size) and at most 0.08, and 12 shifts at 6 neutral ones by a mean 0.04 eV (6%) and at most 0.15, at a deep defect in silicon. A cutoff of 600 eV with harder PAW files for the light elements moved 20 shifts by a mean 0.01 eV (0.7%). Like atoms' core levels in the perfect cells differ by up to 0.04 eV, and mostly by under 0.01, so a shift of under 0.1 eV means little. Searching 61 defects again, with three times the random moves, found a lower state at 7 of their 183 stable charges (4%).", "notes": ["In our tests on a few gas molecules, this PAW file for Hf, with its frozen core, made Hf 4f shifts from the HfO₂ molecule's line about 0.3 eV (19%) larger than all-electron ΔSCF's in PySCF.", "In our tests on a few gas molecules, the frozen core of this PAW file for Al put two Al 2p shifts a mean 0.15 eV (12%) off all-electron ΔSCF's in PySCF."], "lines": [{"line": "Hf 4f", "atom": "Hf2", "which": "the defect's own Hf", "neighbours_in_r²SCAN": "6 N at 2.03 to 2.86 Å", "Bader_charge_in_r²SCAN_e": 2.24, "against": "the line of Hf_Al(+1) in the same crystal", "shift_eV": {"r²SCAN": -1.17, "HSE06": -1.19, "PBEsol": -1.12}, "agreement_between_methods": "The three methods agree on the sign. They span 0.07 eV, or 6% of their mean size.", "parts_in_r²SCAN_eV": {"initial_state": -1.14, "screening": -0.03}, "alignment_and_images_included_in_r²SCAN_eV": -0.38, "reference_sites_in_r²SCAN": [{"neighbours": "5 N at 2.02 to 2.92 Å", "Bader_charge_e": 2.23}]}, {"line": "N 1s", "atom": "N1", "which": "part of the defect itself, on no site of N's own or sharing one", "neighbours_in_r²SCAN": "1 N at 1.49 Å, 2 Al at 1.78 to 1.90 Å and 1 Hf at 2.06 Å", "Bader_charge_in_r²SCAN_e": -1.44, "against": "the line of N in the perfect crystal", "shift_eV": {"r²SCAN": 0.17, "HSE06": 0.2, "PBEsol": 0.25}, "agreement_between_methods": "The three methods agree on the sign. They span 0.08 eV, or 39% of their mean size.", "parts_in_r²SCAN_eV": {"initial_state": 0.24, "screening": -0.07}, "alignment_and_images_included_in_r²SCAN_eV": 0.11, "reference_sites_in_r²SCAN": [{"neighbours": "4 Al at 1.89 to 1.90 Å", "Bader_charge_e": -2.4}]}, {"line": "Al 2p", "atom": "Al5", "which": "the Al whose bonds the defect changes most, or one of several such, which is on or near a site of its own, 1.9 Å from the nearest part of the defect", "neighbours_in_r²SCAN": "5 N at 1.90 to 1.93 Å", "Bader_charge_in_r²SCAN_e": 2.43, "against": "the line of Al in the perfect crystal", "shift_eV": {"r²SCAN": -0.18, "HSE06": -0.18, "PBEsol": -0.19}, "agreement_between_methods": "The three methods agree on the sign. They span 0.01 eV, or 5% of their mean size.", "parts_in_r²SCAN_eV": {"initial_state": -0.14, "screening": -0.04}, "alignment_and_images_included_in_r²SCAN_eV": 0.11, "reference_sites_in_r²SCAN": [{"neighbours": "4 N at 1.89 to 1.90 Å", "Bader_charge_e": 2.4}]}], "structure_in_r²SCAN": {"shape": "One Hf lies on a 4-fold site of Al, with 6 N at 2.03 to 2.86 Å. One N lies 0.79 Å from a 4-fold site of N, with 1 N at 1.49 Å, 2 Al at 1.78 to 1.90 Å and 1 Hf at 2.06 Å. Those two atoms are 2.06 Å apart. Of the host's other atoms, these have drawn apart: Al–N from 1.89 to 2.92 Å.", "largest_force_eV_per_Å": 0.02, "triplet_above_the_closed_shell_at_this_structure_and_k_point_eV": 4.1, "nearest_and_most_shifted_atoms": {"columns": "atom, x, y and z (Å from the defect's middle), Bader charge (e), and initial-state shift (eV; Al 2p, Hf 4f and N 1s) from its own site in the perfect crystal, or for one of the defect's own atoms from its reference", "rows": ["N1 -0.096 -0.376 0.956 -1.44 +0.24", "Hf2 0.096 0.376 -0.956 +2.24 -1.14", "N3 0.647 0.921 0.957 -1.44 +0.24", "Al4 -1.672 -0.686 1.717 +2.39 -0.45", "Al5 1.679 -0.542 1.627 +2.43 -0.14", "N6 1.791 -0.609 -1.495 -2.19 +0.14", "N7 -1.658 -0.604 -1.504 -2.23 -0.12", "N8 0.063 2.390 -1.502 -2.23 -0.12", "N9 -1.572 -2.443 1.067 -2.38 -0.31", "N10 1.704 -2.385 1.065 -2.39 -0.38", "N11 0.073 0.389 -3.813 -2.39 +0.60", "Al12 0.078 -3.181 1.640 +2.40 +0.02", "Al13 0.125 2.443 1.714 +2.39 -0.44", "N14 -1.518 -0.521 3.579 -2.40 +0.07", "Al15 -1.530 -2.353 -0.819 +2.40 -0.01", "Al16 1.684 -0.549 -3.377 +2.40 +0.16", "N17 3.283 0.357 1.066 -2.39 -0.39", "N18 1.700 3.231 1.070 -2.38 -0.31", "Al19 0.075 0.388 -5.772 +2.40 +0.33"]}, "references": {"Hf_Al(+1)": "One Hf lies on a 4-fold site of Al, with 5 N at 2.02 to 2.92 Å."}, "primitive_cell_Å": ["3.1071 0.0000 0.0000", "-1.5536 2.6908 0.0000", "0.0000 0.0000 4.9789"], "supercell_matrix": [[-4, 0, 0], [1, -2, 2], [2, 5, 0]], "nearest_image_Å": 12.4}, "run_times": ["r²SCAN relaxation in VASP, with core levels and a triplet's single point, 2 runs (160 to 161 atoms): 485 to 933 s each on 16 vCPUs (AMD EPYC, Intel Xeon).", "r²SCAN relaxation of the perfect cell in VASP, with core levels (160 atoms): 205 s on 16 vCPUs (AMD EPYC).", "r²SCAN single point in VASP, and its Bader charges in critic2, 3 runs (160 to 161 atoms): 157 to 245 s each on 16 vCPUs (AMD EPYC, Intel Xeon).", "r²SCAN single points without a core hole and with each, in VASP, from a semilocal warm-up, 4 runs (160 to 161 atoms): 252 to 738 s each on 16 vCPUs (AMD EPYC).", "HSE06 single point without a core hole, in VASP, from a semilocal warm-up, 3 runs (160 to 161 atoms): 627 to 685 s each on 16 vCPUs (AMD EPYC, Intel Xeon).", "HSE06 single point with a core hole, in VASP, from a semilocal warm-up, 6 runs (160 to 161 atoms): 383 to 740 s each on 16 vCPUs (AMD EPYC, Intel Xeon).", "PBEsol single points without a core hole and with each, in VASP, from a semilocal warm-up, 4 runs (160 to 161 atoms): 89 to 395 s each on 16 vCPUs (Intel Xeon).", "PBEsol single point without a core hole, in VASP, from a semilocal warm-up (160 atoms): 59 s on 16 vCPUs (Intel Xeon)."]}